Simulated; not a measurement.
{"conductor": "Co (hcp)", "space_group": "P6_3/mmc (194)", "shape": "a free-standing wire along [2-1-10]", "atoms_in_the_bare_cut's_repeat": "Co7", "nominal_diameter_nm_at_PBEsol's_lattice": 0.61, "series": ["The wires of Co (hcp) along [2-1-10]"], "about": "The ballistic conductance counts the channels that are open along the current, with the atoms at rest. It's the most that this perfect periodic structure could pass, with ideal contacts, and isn't a resistivity: a real line conducts far less once it's longer than a mean free path, and roughness can scatter its surface's states most.", "method": "Plane-wave PAW DFT in VASP, in PBEsol, r²SCAN and RPBE, at 450 eV, with the datasets Co, about 11 Å of vacuum and no dipole correction. The structure is PBEsol's, and in r²SCAN and RPBE it's scaled evenly to that method's own bulk volume, without being relaxed again. The self-consistent run, which gives the work function, has a Gaussian smearing of 0.06 eV, and k-points that span 60 Å or more. In its fixed potential we took the bands and their slopes at 104 k-points in PBEsol, on a mesh that is 4 times as fine near the Fermi level. Our own script then continued each level linearly across its cell of that mesh, found the chemical potential at 300 K, and averaged the number of open channels over the electrons' energies. The bulk's values are calculated likewise, along the same direction. The nominal diameter and cross-section are those of a cylinder that holds the conductor's atoms at the bulk's mean volume for an atom. The excess energy is at 0 K, over as much of the bulk crystal as its atoms make. 1 fΩ m² is 10⁻¹⁵ Ω m², and one quantum is 77.5 µS.", "structure_found_by": "Of the round cuts of about this diameter through the crystal, we took the one that breaks the fewest bonds for its girth, by a count of bonds and not by DFT. It keeps PBEsol's bulk lattice along its axis, in the shortest repeat. PBEsol relaxed all its atoms, both as cut and from a shaken start with no symmetry. The shaken one ended no lower, to within 4 meV, so PBEsol then relaxed the other. Longer repeats and other packings weren't searched, so it needn't be the lowest form, and a real wire might reconstruct or break up. PBEsol's relaxation has 0.1 eV of smearing, and k-points that span 40 Å or more. With those it also tried a start with parallel moments and one with mixed signs. As in the bulk, it was relaxed with moments, and the lowest state was kept. The other methods start from its moments. Each method's final run also started from larger moments, whose state is taken, with no further relaxation, if it's over 3 meV lower. PBEsol was also searched again with its final run's settings, from parallel and mixed moments, and the lowest settled state is taken if it's over 3 meV lower, in that method alone and with no further relaxation. Another magnetic order may be lower still.", "tests": "Our sums gave free electrons' exact conductance within 1% in one, two and three dimensions, but they can miscount at a node or a small gap, usually upwards, unless the mesh there is very fine. Several metals' bulk conductances are within about 1% of those that a second code, our DFT code, gave by another method, and CoSi's and CuAl2's within 3%. A finer mesh moved most tested bulks' by at most about 1%. In six wires, of Cu, Ru, Mo, NiAl, CoSi and NbAs, a cutoff of 600 eV, 5 Å more vacuum or denser k-points in the self-consistent run moved r²SCAN's conductance by at most 1.3%, its excess energy by 0.2% and its work function by 0.09 eV (2%). Two other settings matter more. ", "lab_check": "The conductance hasn't been checked against measurements. The work functions missed our check, on 24 clean faces of ten elements, in films of 1.5 nm or more, against Derry, Kern and Worth's recommended values (as arXiv:1902.07811 quotes them). On average r²SCAN's were 0.28 eV (5.9%) off, PBEsol's 0.20 eV (4.2%) and RPBE's 0.41 eV (8.7%), mostly too low, where our mark was 5%. Their changes between faces were 38 to 43% off, against a mark of 35%, though about 89% had the right sign.", "doubts": ["Some of these results are doubtful; see the notes after them."], "results": {"PBEsol": {"ballistic_conductance_along": {"[2-1-10]": {"in_quanta_of_2e2_over_h": 7.25, "per_area_of_the_cross_section_per_fOhm_m2": 1.91, "the_bulk's_per_fOhm_m2": 1.12, "over_the_bulk's": 1.71, "quanta_with_the_chemical_potential_shifted_by_eV": {"-0.2": 6.12, "-0.1": 6.69, "+0.1": 6.77, "+0.2": 6.42}, "percent_in_the_up_spin": 41, "conductivity_over_the_bulk's_if_all_states_had_one_lifetime": 1.66}}, "density_of_states_at_the_chemical_potential_per_eV_and_atom_of_the_conductor": 1.59, "the_bulk's_density_of_states": 0.832, "work_function_eV": 4.49, "excess_energy_eV_per_atom": 1.297, "excess_energy_per_nominal_surface_J_m2": 3.08, "moments_in_the_atoms'_spheres_muB": {"least": 1.64, "most": 1.85, "sum": 12.33}}, "r²SCAN": {"lengths_scaled_by": 1.0093, "ballistic_conductance_along": {"[2-1-10]": {"in_quanta_of_2e2_over_h": 5.4, "per_area_of_the_cross_section_per_fOhm_m2": 1.39, "the_bulk's_per_fOhm_m2": 1.06, "over_the_bulk's": 1.31, "quanta_with_the_chemical_potential_shifted_by_eV": {"-0.2": 4.95, "-0.1": 5.13, "+0.1": 5.6, "+0.2": 5.92}, "percent_in_the_up_spin": 56, "conductivity_over_the_bulk's_if_all_states_had_one_lifetime": 1.49}}, "density_of_states_at_the_chemical_potential_per_eV_and_atom_of_the_conductor": 0.915, "the_bulk's_density_of_states": 0.786, "work_function_eV": 4.32, "excess_energy_eV_per_atom": 1.162, "excess_energy_per_nominal_surface_J_m2": 2.71, "moments_in_the_atoms'_spheres_muB": {"least": 1.9, "most": 2.06, "sum": 13.87}}, "RPBE": {"lengths_scaled_by": 1.0247, "ballistic_conductance_along": {"[2-1-10]": {"in_quanta_of_2e2_over_h": 7.19, "per_area_of_the_cross_section_per_fOhm_m2": 1.8, "the_bulk's_per_fOhm_m2": 1.07, "over_the_bulk's": 1.69, "quanta_with_the_chemical_potential_shifted_by_eV": {"-0.2": 6.11, "-0.1": 6.3, "+0.1": 6.61, "+0.2": 6.19}, "percent_in_the_up_spin": 42, "conductivity_over_the_bulk's_if_all_states_had_one_lifetime": 1.68}}, "density_of_states_at_the_chemical_potential_per_eV_and_atom_of_the_conductor": 1.45, "the_bulk's_density_of_states": 0.903, "work_function_eV": 4.22, "excess_energy_eV_per_atom": 1.016, "excess_energy_per_nominal_surface_J_m2": 2.3, "moments_in_the_atoms'_spheres_muB": {"least": 1.76, "most": 1.93, "sum": 13.02}}}, "agreement_on_the_conductance_per_area": {"[2-1-10]": {"range_across_methods_as_percent_of_their_mean": 30, "it_is": "above the bulk's in every method"}}, "inside_the_wire": {"about": "In PBEsol. The shares of the conductance along [2-1-10] weigh each state by its projections on the atoms' spheres, which favour d orbitals.", "a_bond_joins_atoms_of_the_ideal_cut_within_A": 2.92, "percent_of_the_bulk's_bonds_lost": 36, "mean_change_in_a_bond's_length_percent": -2.2, "widest_distance_across_between_nuclei_A": 4.3, "percent_of_atoms_that_lost_a_bond": 86, "percent_of_the_conductance_on_those": 88}, "structure_in_PBEsol": {"repeat_A": [[2.454, 0.0, 0.0]], "currents'_directions": {"[2-1-10]": [1.0, 0.0, 0.0]}, "atoms_A": [["Co", 1.227, 3.766, 6.798], ["Co", 1.227, 5.068, 4.916], ["Co", 0.0, 5.839, 6.798], ["Co", 0.0, 3.007, 4.897], ["Co", 1.227, 5.068, 8.68], ["Co", 0.0, 1.721, 6.798], ["Co", 0.0, 3.007, 8.699]], "their_moments_muB": [1.66, 1.75, 1.78, 1.82, 1.75, 1.86, 1.82]}, "notes_on_the_results": {"doubts": ["In PBEsol a start from larger moments didn't settle or gave no result."]}, "run_times": ["PBEsol relaxation of a bulk crystal, in VASP, 2 runs (2 atoms): 19 to 57 s each on 16 vCPUs (AMD EPYC).", "PBEsol bands of a bulk crystal, in VASP (2 atoms): 169 s on 16 vCPUs (AMD EPYC).", "r²SCAN relaxation of a bulk crystal, in VASP, 2 runs (2 atoms): 47 to 175 s each on 16 vCPUs (AMD EPYC).", "r²SCAN bands of a bulk crystal, in VASP (2 atoms): 511 s on 16 vCPUs (AMD EPYC).", "RPBE relaxation of a bulk crystal, in VASP, 2 runs (2 atoms): 31 to 58 s each on 16 vCPUs (AMD EPYC).", "RPBE bands of a bulk crystal, in VASP (2 atoms): 154 s on 16 vCPUs (AMD EPYC).", "PBEsol relaxation of a wire, in VASP, 3 runs (7 atoms): 100 to 158 s each on 16 vCPUs (AMD EPYC).", "PBEsol single point of a wire, in VASP, 4 runs (7 atoms): 66 to 497 s each on 16 vCPUs (AMD EPYC, Intel Xeon).", "PBEsol bands of a wire, in VASP (7 atoms): 583 s on 16 vCPUs (Intel Xeon).", "single point or bands in VASP, with no result: 3,493 s on 16 vCPUs (AMD EPYC).", "PBEsol single point of a bulk crystal, in VASP (2 atoms): 246 s on 16 vCPUs (AMD EPYC).", "r²SCAN bands of a wire, in VASP (7 atoms): 723 s on 16 vCPUs (AMD EPYC).", "r²SCAN single point of a wire, in VASP (7 atoms): 459 s on 16 vCPUs (AMD EPYC).", "r²SCAN single point of a bulk crystal, in VASP (2 atoms): 517 s on 16 vCPUs (AMD EPYC).", "RPBE bands of a wire, in VASP (7 atoms): 529 s on 16 vCPUs (AMD EPYC).", "RPBE single point of a wire, in VASP (7 atoms): 130 s on 16 vCPUs (AMD EPYC).", "RPBE single point of a bulk crystal, in VASP (2 atoms): 215 s on 16 vCPUs (Intel Xeon)."]}